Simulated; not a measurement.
{"formula": "Mg3Al2Si3O12", "space_group": "Ia-3d", "property": "the optical frequencies, with the atoms that move in each", "method": {"name": "lattice dynamics at Γ, starting from the crystal as relaxed in vdW-DF2", "program": "VASP 6.6.1", "run_in": "vdW-DF2", "as_run": ["VASP calculated the vibrations at Γ from displacements in vdW-DF2, for the relaxed crystal."], "in_general": "The harmonic frequencies at the zone centre of the primitive cell are calculated in the ground state's own method and magnetic order, for a metal or an insulator. They leave out the longitudinal shift, anharmonicity and the rest of the zone, so they can't show that a crystal is stable. Against 15 or more crystals' measurements, r²SCAN's and HSE06's highest frequency was typically 2 or 3% off, more if soft. Our DFT code gives the force constants, or VASP the forces on displaced atoms, from which our own scripts take them. The scripts impose the crystal's symmetry and the acoustic sum rule, and find the modes."}, "notes": ["VASP calculated the vibrations at Γ from displacements in vdW-DF2, for the relaxed crystal."], "structure": {"cell": {"a": 11.671}, "sites": [["Mg", "24c", 0.125, 0, 0.25], ["Al", "16a", 0, 0, 0], ["Si", "24d", 0.375, 0, 0.25], ["O", "96h", 0.0326, 0.5496, 0.3463]], "relaxed_in": "vdW-DF2", "starting_structure": "a measured one from the Crystallography Open Database"}, "values": {"lowest_optical_vibration_at_Γ_in_cm⁻¹": 85, "highest_vibration_at_Γ_without_the_longitudinal_shift_in_cm⁻¹": 993}, "notes_on_the_results": {"notes": ["Optical vibrations at Γ in cm⁻¹, each with the element that has the largest share of its kinetic energy: 85 (×3, 81% Mg), 92 (×3, 91% Mg), 97 (×3, 79% Mg), 130 (×3, 58% O), 132 (×3, 87% Mg), 132 (73% O), 152 (×3, 66% Mg), 160 (×3, 76% O), 168 (×3, 77% Mg), 182 (×3, 56% O), 194 (×3, 66% O), 194 (×3, 65% Mg), 200 (×2, 58% O), 200 (×2, 46% Mg), 202 (×3, 62% O), 213 (×3, 53% O), 223 (63% Mg), 245 (×3, 43% O), 251 (×3, 80% Mg), 255 (×3, 79% O), 258 (×3, 84% O), 273 (×3, 49% O), 274 (×3, 64% O), 280 (×2, 74% Mg), 289 (72% O), 291 (×2, 97% O), 292 (82% Mg), 298 (53% O), 306 (×3, 63% O), 308 (×3, 82% Mg), 316 (×3, 41% O), 321 (×2, 62% O), 322 (×3, 63% O), 328 (×3, 53% O), 330 (×3, 72% O), 332 (×3, 83% O), 333 (×2, 66% O), 333 (×3, 79% O), 337 (100% O), 356 (56% O), 357 (×2, 78% O), 357 (×2, 85% O), 361 (×3, 57% O), 364 (×3, 72% O), 365 (×3, 86% O), 376 (82% O), 381 (×3, 60% O), 398 (×3, 47% Al), 408 (×2, 52% O), 424 (83% O), 425 (×3, 60% O), 427 (×3, 64% Al), 438 (63% O), 456 (×3, 92% O), 456 (×3, 83% O), 467 (×3, 90% O), 470 (×2, 47% O), 475 (×3, 63% O), 484 (×3, 74% O), 485 (66% Al), 493 (×3, 72% O), 498 (×2, 98% O), 500 (×3, 51% O), 505 (×3, 50% O), 529 (×2, 83% O), 535 (100% O), 548 (×3, 88% O), 548 (×3, 51% O), 560 (60% O), 573 (×3, 91% O), 598 (×3, 73% O), 605 (×2, 73% O), 616 (×3, 66% O), 620 (×3, 79% O), 628 (×2, 62% O), 637 (×3, 63% O), 675 (70% O), 779 (×3, 61% O), 794 (×3, 56% O), 800 (×3, 59% O), 806 (×3, 73% O), 807 (×2, 100% O), 826 (×3, 94% O), 827 (×3, 58% O), 830 (×3, 61% O), 848 (×3, 67% O), 849 (98% O), 850 (×2, 91% O), 860 (100% O), 864 (×2, 57% O), 865 (×2, 54% O), 886 (×3, 72% O), 899 (×3, 61% O), 904 (×3, 68% O), 956 (66% O), 972 (58% O), 993 (×3, 62% O). In a polar crystal these are the transverse frequencies.", "Each element's frequency in cm⁻¹, if one of its atoms moved in every primitive cell, all in step, with the other atoms held, as a root mean square over sites and directions: Mg 245, Al 430, Si 622 and O 544. The root mean square of all the frequencies at Γ, with the three acoustic ones as zero, is 513 cm⁻¹."]}, "run_times": {"this_calculation": ["VASP, vdW-DF2 forces in one displaced cell for Γ phonons, 11 runs (80 atoms, 3×3×3 k-mesh): 28 to 55 min each on 16 vCPUs, summing to 7.4 h."]}}